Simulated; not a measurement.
{"formula": "SrCuP", "space_group": "P6_3/mmc", "property": "Seebeck coefficient against doping and temperature", "of": {"carriers": "electrons"}, "method": {"name": "Boltzmann equation at a constant relaxation time, on HSE06's bands with spin–orbit coupling", "program": "The DFT code and BoltzTraP2 26.3.1", "known_error": "In our tests on five undoped semimetals at 300 K, it had the wrong sign in two, and missed the measured coefficients by 8 to 79 μV/K, while it gave another, Fe₂VAl, a false gap of about 1 eV. In later tests with the DFT code on ScAs and WSi₂, whose bands overlap by over 1 eV, it had the right signs, and missed their small coefficients by up to 7 μV/K. Our only test on a doped crystal whose bands overlap by over 0.1 eV in r²SCAN was Cu₃SbSe₄, which is really a semiconductor, and there it missed measured coefficients by up to 370 μV/K. Our tests had bands that were fitted to HSE06's levels at fewer k-points. Our checks add no k-points between the lines that a note describes, so a value can occasionally be off by several times what they show, above all where many bands cross near an edge, as in a supercell."}, "notes": ["The undoped values hang on the gap, and the coefficient above all on the assumption that electrons and holes have the same relaxation time. At 300 K they hold only for a perfect crystal, since a real one's defects can outnumber so few carriers.", "Each mass is that of one parabolic band with as many electrons and the same conductivity or Seebeck coefficient. Those are of the electrons alone, and count the undoped crystal's own among them.", "The values without an axis are for grains of all orientations side by side.", "While one sign of carrier conducts, the coefficient depends on how the relaxation time changes with energy, and not on its length. The second set of values has scattering in proportion to the density of states, which in doped crystals missed measurements by more, nearly always falling short, and sometimes had the wrong sign.", "The highest power factor is sought among the dopings of 10¹⁷ to 10²¹ per cm³ that give the coefficient the carriers' own sign, and leave the Fermi level within 0.5 eV of the gap.", "Doping only moves the Fermi level in the static crystal's bands, which is crude at 10²¹ per cm³. Phonon drag and polarons are left out, and whether the crystal can be so doped or so heated isn't calculated."], "caution": "Some of these results are doubtful; see the notes after them.", "values": {"net_doping_per_cm3": [1e+18, 1e+19, 1e+20, 1e+21], "seebeck_coefficient_microvolt_per_K": {"300 K": [-543, -348, -163, -46], "600 K": [35, -362, -244, -89], "900 K": [89, -31, -274, -128]}, "seebeck_coefficient_with_scattering_by_density_of_states_microvolt_per_K": {"300 K": [-489, -303, -124, -20], "600 K": [298, -99, -190, -45], "900 K": [228, 208, -137, -69]}, "seebeck_coefficient_by_axis_microvolt_per_K": {"a": {"300 K": [-542, -347, -162, -44], "600 K": [46, -357, -242, -87], "900 K": [100, -17, -270, -125]}, "c": {"300 K": [-554, -358, -173, null], "600 K": [-64, -398, -260, -102], "900 K": [-22, -148, -302, -146]}}, "conductivity_over_relaxation_time_1e18_per_ohm_m_s": {"300 K": [0.048, 0.47, 4.6, 39], "600 K": [0.26, 0.49, 4.3, 37], "900 K": [1.5, 1.4, 4.1, 35]}, "conductivity_over_relaxation_time_by_axis_1e18_per_ohm_m_s": {"a": {"300 K": [0.064, 0.63, 6.2, 50], "600 K": [0.34, 0.65, 5.7, 48], "900 K": [2.0, 1.9, 5.4, 45]}, "c": {"300 K": [0.015, 0.15, 1.6, 16], "600 K": [0.076, 0.17, 1.6, 16], "900 K": [0.43, 0.44, 1.6, 16]}}, "undoped_seebeck_coefficient_microvolt_per_K": {"300 K": 239, "600 K": 136, "900 K": 101}, "undoped_seebeck_coefficient_with_scattering_by_density_of_states_microvolt_per_K": {"300 K": 564, "600 K": 313, "900 K": 229}, "undoped_seebeck_coefficient_by_axis_microvolt_per_K": {"a": {"300 K": 246, "600 K": 145, "900 K": 112}, "c": {"300 K": 172, "600 K": 46, "900 K": -8}}, "undoped_conductivity_over_relaxation_time_1e18_per_ohm_m_s": {"300 K": 0.0032, "600 K": 0.27, "900 K": 1.5}, "undoped_conductivity_over_relaxation_time_by_axis_1e18_per_ohm_m_s": {"a": {"300 K": 0.0044, "600 K": 0.37, "900 K": 2.1}, "c": {"300 K": 0.00094, "600 K": 0.079, "900 K": 0.43}}, "undoped_carriers_of_each_sign_per_cm3": {"300 K": 2.1e+16, "600 K": 1.9e+18, "900 K": 1.1e+19}, "fermi_level_above_the_conduction_band_bottom_eV": {"300 K": [-0.1, -0.04, 0.04, 0.22], "600 K": [-0.21, -0.13, -0.01, 0.21], "900 K": [-0.24, -0.21, -0.07, 0.18]}, "conductivity_mass_in_electron_masses": {"300 K": [0.59, 0.59, 0.61, 0.73], "600 K": [0.64, 0.64, 0.65, 0.76], "900 K": [0.7, 0.7, 0.71, 0.81]}, "seebeck_mass_in_electron_masses": {"300 K": [1.5, 1.5, 1.5, 1.5], "600 K": [1.5, 1.5, 1.5, 1.6], "900 K": [1.5, 1.5, 1.6, 1.6]}, "highest_power_factor_over_relaxation_time_1e10_W_per_m_K2_s": {"300 K": 13, "600 K": 33, "900 K": 58}, "doping_at_that_power_factor_per_cm3": {"300 K": 1e+20, "600 K": 4e+20, "900 K": 9e+20}, "seebeck_coefficient_at_that_power_factor_microvolt_per_K": {"300 K": -142, "600 K": -142, "900 K": -137}, "gap_of_these_bands_eV": 0.35}, "structure": {"cell": {"a": 4.103, "c": 8.514}, "sites": [["Sr", "2a", 0, 0, 0], ["Cu", "2c", "1/3", "2/3", 0.25], ["P", "2d", "1/3", "2/3", 0.75]], "relaxed_in": "r²SCAN", "starting_structure": "a calculated one from the Materials Project"}, "ground_state": {"method": "r²SCAN", "program": "dft", "energy_above_hull_meV_per_atom": 0, "magnetic_order": "none"}, "notes_on_the_results": {"notes": ["HSE06's levels were calculated at every k-point. A rough fit to them, from r²SCAN's bands, served only to choose the first of those k-points.", "The bands have a gap of 0.35 eV, against an overlap of 0.13 eV in r²SCAN with spin–orbit coupling.", "Within 0.3 eV of their bottom, the conduction bands have minima at M (3 valleys). Valleys with a barrier of under 15 meV between them count as one. Where two bands cross, the interpolation can make the crossing look like a valley.", "The sums count the calculated bands' states within 1.2 eV of the band edges, with BoltzTraP2's limit on the Fermi function's argument (fd._FD_XMAX) set to 60. For the second set, our script finds the mean squared velocity at each energy in bins of 0.005 meV, on up to eight randomly shifted k-meshes.", "BoltzTraP2 interpolated the bands from 249 k-points that symmetry leaves distinct, and misses further points near the edges by about 1 meV. The crystal's lattice planes lie up to 8.5 Å apart, so each k-point near a band edge was put on a line of 20 across the zone, at right angles to those planes. As a check, the sums were repeated with lines of half as many, and with a Fourier series that is smoother from one line to the next, each time with other random shifts. That changes the given tables of Seebeck coefficients and conductivities by 4% or less, with a coefficient's size taken as at least 86 μV/K and at most 500. Any that it changes by over 5%, or doesn't give, is null, as is an axis's coefficient wherever its conductivity is. So is any mass or power factor that rests on one, or itself changes by over 10%, or whose best doping isn't settled.", "If the real crystal has a gap, even HSE06 may leave it too narrow or closed, since the structure was relaxed without one, which can move the bonds that set it.", "The undoped crystal's own electrons and holes change the coefficient by 10 μV/K or more up to 10¹⁹ per cm³ at 600 K and up to 10²⁰ at 900 K, and the second set's often at heavier doping and lower temperature too. Those values, of which some even have their sign reversed, hang on the gap, and on giving electrons and holes the same relaxation time.", "The remaining notes are on the crystal's structure and ground state.", "The ground state's bands, in r²SCAN, touch or overlap only slightly, and that functional can close a real gap."]}, "run_times": {"this_property": ["r²SCAN+SOC single point with band energies, 5 runs (6 atoms, 500 k-points): from 9 s (bands at 10 k-points) to 16 s (bands at 78 k-points) on 16 vCPUs (AMD EPYC), summing to 57 s.", "Gaussian-process model of a hybrid's correction to the bands, 3 runs: 1 s each on 4 vCPUs (AMD EPYC), summing to 3 s.", "HSE06+SOC single point with band energies, 4 runs (6 atoms, 75 k-points, light settings): from 66 s (bands at 12 k-points) to 9.4 min (bands at 157 k-points) on 16 vCPUs, summing to 16 min.", "BoltzTraP2, band interpolation and Boltzmann transport, 3 runs (6 atoms, 6 bands): from 25 s to 45 s (both of those: 249 irreducible k-points) on 4 vCPUs (AMD EPYC), summing to 1.8 min.", "BoltzTraP2, band interpolation and search for valleys (6 atoms, 6 bands, 117 irreducible k-points): 21 s on 4 vCPUs (AMD EPYC).", "Together these used 4.8 vCPU-hours."]}}